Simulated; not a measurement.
{"formula": "NbRhCuGa", "space_group": "F-43m", "property": "relaxed structure and formation energy", "method": {"name": "r²SCAN", "program": "dft", "known_error": "On alloys and other crystals with few anions or none in our tests, it missed measured formation enthalpies by 0.05 eV per atom and volumes by 1.5% on average. Its competing phases and elements may have used any of our builds. Put on one zero, their energies agreed within 0.13 meV per atom in nine of ten, but about one magnetic run in fifty ended in another state."}, "notes": ["A learned potential took the relaxation's first steps, and DFT finished it. No distortion of lower symmetry was looked for, except any that an order of spins or orbitals brings, so the crystal may be unstable against one.", "The hull is built from a list of measured and predicted phases of these elements, in the same method. Most of those were relaxed by a learned potential and then loosely by DFT, which in a few left the potential's cell as it was.", "In our tests the cohesive energies of 22 transition metals missed by 0.4 eV per atom on average, and a compound carries its elements' errors in proportion.", "The formation energy is relative to bcc Nb, fcc Rh, fcc Cu and α-Ga.", "Our list of phases has no other structure of this formula, so none was compared.", "In an intermetallic compound, boride, carbide or silicide of a transition metal, the gap in r²SCAN can be too wide as well as too narrow."], "caution": "Some of these results are doubtful; see the notes after them.", "structure": {"cell": {"a": 6.133}, "sites": [["Nb", "4a", 0, 0, 0], ["Rh", "4c", 0.25, 0.25, 0.25], ["Cu", "4d", 0.75, 0.75, 0.75], ["Ga", "4b", 0.5, 0.5, 0.5]], "relaxed_in": "r²SCAN", "before_relaxation": {"source": "a calculated one from the Open Quantum Materials Database", "space_group": "F-43m", "cell": {"a": 6.183}, "sites": [["Nb", "4a", 0, 0, 0], ["Rh", "4c", 0.25, 0.25, 0.25], ["Cu", "4d", 0.75, 0.75, 0.75], ["Ga", "4b", 0.5, 0.5, 0.5]]}}, "values": {"formation_energy_eV_per_atom": -0.377, "energy_above_hull_meV_per_atom": 96, "cohesive_energy_eV_per_atom": 5.03, "band_gap_eV": 0.18, "gap_is_direct": false, "least_direct_gap_eV": 0.92, "density_g_per_cm3": 9.48, "volume_Å3_per_atom": 14.42, "magnetic_order": "none", "dimensions_of_bonding": 3, "is_polar": false, "nearest_neighbours_Å": {"Nb–Cu": 2.66, "Nb–Rh": 2.66, "Rh–Ga": 2.66}, "neighbours": {"Nb": "4 Rh at 2.66 Å, 4 Cu at 2.66 Å and 6 Ga at 3.07 Å", "Rh": "4 Ga at 2.66 Å, 4 Nb at 2.66 Å and 6 Cu at 3.07 Å", "Cu": "4 Nb at 2.66 Å, 4 Ga at 2.66 Å and 6 Rh at 3.07 Å", "Ga": "4 Rh at 2.66 Å, 4 Cu at 2.66 Å and 6 Nb at 3.07 Å"}, "lowest_mixture_of_other_formulas": [{"formula": "NbRhGa", "space_group": "P6_3/mmc", "share_of_atoms": 0.75, "formation_energy_eV_per_atom": -0.63, "structure_is_from": "OQMD"}, {"formula": "Cu", "share_of_atoms": 0.25}], "energy_above_that_mixture_meV_per_atom": 96}, "notes_on_the_results": {"notes": ["With a gap as narrow as this crystal's, r²SCAN can put the wrong valley lowest, as it does in Ge.", "No moments survive from a start with parallel spins.", "The band gap is indirect, from a point near k = (0.43, 0.43, 0) to X. The least direct gap lies at a point near k = (0.97, 0.23, 0.23). Here k is in the reciprocal axes of the conventional cell."]}, "run_times": {"relaxation_and_ground_state": ["The learned potential PET-MAD, first guess at the structure, which DFT may not use (4 atoms): 20 s on 4 vCPUs (AMD EPYC).", "r²SCAN single point, 5 runs (4 atoms): from 4 s (6×6×6 k-mesh, light settings) to 6 s (9×9×9 k-mesh) on 4 vCPUs (Intel Xeon), summing to 27 s.", "r²SCAN relaxation (4 atoms, 7×7×7 k-mesh, 3 steps): 5 s on 4 vCPUs (Intel Xeon).", "r²SCAN single point with band energies, 3 runs (4 atoms, 7×7×7 k-mesh): from 4 s (bands at 21 k-points) to 6 s (bands at 74 k-points) on 4 vCPUs (Intel Xeon), summing to 14 s.", "Together these used 4.4 vCPU-minutes."]}}